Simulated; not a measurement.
{"formula": "Y2TaRu5Si2", "space_group": "P4/mbm", "property": "Mössbauer parameters", "of": {"nucleus": "99Ru"}, "method": {"name": "r²SCAN", "program": "dft", "known_error": "In our tests its isomer shifts missed 11 measured ones by 0.06 mm/s on average, of a range of 1.9."}, "notes": ["The parameters are for atoms at rest. Velocities are for the γ ray of 89.4 keV. The coupling is eQVzz, for the excited level's tabulated quadrupole moment Q of +231 mb (Stone, IAEA, INDC(NDS)-0833, 2021). A site's number counts its element's sites in the structure's order.", "The isomer shift is against Ru metal, from the density at the nucleus by a straight line that is fitted to the measured shifts of 11 sites. Four of those are complex ions, which we calculated in salts of our own choice. We haven't compared this nucleus's calculated couplings with measured ones.", "Spin–orbit coupling is left out, which can move the gradients at and beside Ta. In our tests it moved some heavy elements' by next to nothing, and Bi's in Bi₂Se₃ by over half."], "structure": {"cell": {"a": 10.025, "c": 3.21}, "sites": [["Y", "4g", 0.1737, 0.6737, 0], ["Ta", "2a", 0, 0, 0], ["Ru", "2c", 0, 0.5, 0.5], ["Ru", "8j", 0.0677, 0.2084, 0.5], ["Si", "4g", 0.3744, 0.8744, 0]], "relaxed_in": "r²SCAN", "starting_structure": "a calculated one from the Alexandria database"}, "values": {"sites": {"Ru1": {"isomer_shift_mm_per_s": -0.3, "quadrupole_coupling_mm_per_s": 0.61, "Vzz_1e21_V_per_m2": 7.93, "asymmetry": 0.27, "Vzz_axis": "along c"}, "Ru2": {"isomer_shift_mm_per_s": -0.26, "quadrupole_coupling_mm_per_s": -0.29, "Vzz_1e21_V_per_m2": -3.77, "asymmetry": 0.26, "Vzz_axis": "at right angles to c"}}, "mean_isomer_shift_mm_per_s": -0.27}, "ground_state": {"method": "r²SCAN", "program": "dft", "energy_above_hull_meV_per_atom": 0, "magnetic_order": "none"}, "notes_on_the_results": {"notes": ["By Löwdin's projections, Ru1's d orbitals hold 7.56 electrons, and dxy + dx²−y² − (dxz + dyz)/2 − dz² is +0.17, with z along the axis of Vzz; Ru2's d orbitals hold 7.47 electrons, and dxy + dx²−y² − (dxz + dyz)/2 − dz² is −0.20, with z along the axis of Vzz. These counts move charge from anions to cations, so they compare only between sites with like neighbours, and to about 0.03 electron. A positive imbalance makes Vzz more positive, but uneven p orbitals, which aren't counted, often outweigh it."]}, "run_times": {"this_property": ["r²SCAN single point with electric field gradients, 2 runs (20 atoms): 15 s (288 k-points) and 30 s (600 k-points) on 16 vCPUs (Intel Xeon).", "r²SCAN single point (20 atoms, 288 k-points): 31 s on 16 vCPUs (Intel Xeon).", "Together these used 20 vCPU-minutes."]}}